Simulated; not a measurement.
{"formula": "C11H15Cl6NO3", "space_group": "P2_1", "property": "Bader charges", "method": {"name": "r²SCAN+rVV10, with Bader's analysis of the density", "program": "our DFT code", "known_error": "In our tests on over 100 crystals, our DFT code's and VASP's mean charges of an element differed by 0.01 e in the median, and by about 0.3 e at most, in perchlorates, where our DFT code's match a calculation with all the electrons."}, "notes": ["Sites are numbered by element in the order of the structure's list, and are given only where an element's atoms differ by 0.05 e or more.", "A Bader charge is not an oxidation state: in a salt it's usually smaller, and in an alloy it also counts how the atoms share the space.", "Our own script averages the atoms' charges, and gives any maximum of the density on a bond between two like atoms of a non-metal or metalloid to those atoms.", "The remaining notes are on the crystal's structure and ground state.", "In a crystal of molecules, the gap in r²SCAN+rVV10 was typically 35 to 45% narrower than by G₀W₀ in our tests."], "values": {"mean_charges_e": {"C": 0.4, "H": 0.12, "O": -1.25, "N": -1.29, "Cl": -0.19}, "charges_of_unlike_sites_e": {"C1": 0.35, "C2": -0.03, "C3": 0.08, "C4": -0.02, "C5": 1.5, "C6": 0.36, "C7": 0.08, "C8": 1.71, "C9": 0.01, "C10": -0.03, "C11": 0.39, "H1": 0.09, "H2": 0.04, "H3": 0.08, "H4": 0.04, "H5": 0.5, "H6": 0.06, "H7": 0.05, "H8": 0.03, "H9": 0.05, "H10": 0.03, "H11": 0.04, "H12": 0.08, "H13": 0.03, "H14": 0.66, "H15": 0.05}, "mean_basin_volumes_Å3": {"C": 7.1, "H": 5.7, "O": 17.2, "N": 13.6, "Cl": 28.1}}, "structure": {"cell": {"a": 5.739, "b": 11.057, "c": 13.085, "beta": 98.55}, "sites": [["C", "2a", 0.0207, 0, 0.1849], ["C", "2a", 0.0328, 0.6712, 0.9472], ["C", "2a", 0.0409, 0.6339, 0.8341], ["C", "2a", 0.1167, 0.2158, 0.2406], ["C", "2a", 0.2633, 0.6528, 0.0168], ["C", "2a", 0.2949, 0.6064, 0.4464], ["C", "2a", 0.359, 0.6472, 0.342], ["C", "2a", 0.3914, 0.964, 0.8682], ["C", "2a", 0.4422, 0.5395, 0.283], ["C", "2a", 0.4552, 0.2466, 0.644], ["C", "2a", 0.4837, 0.5713, 0.1736], ["H", "2a", -0.002, 0.2689, 0.0534], ["H", "2a", 0.0556, 0.3085, 0.2271], ["H", "2a", 0.1139, 0.1287, 0.0222], ["H", "2a", 0.1091, 0.1922, 0.3207], ["H", "2a", 0.1125, 0.5543, 0.1206], ["H", "2a", 0.2229, 0.6421, 0.8188], ["H", "2a", 0.194, 0.6829, 0.2996], ["H", "2a", 0.2993, 0.2112, 0.2269], ["H", "2a", 0.3156, 0.4654, 0.2778], ["H", "2a", 0.285, 0.2102, 0.6093], ["H", "2a", 0.3921, 0.0059, 0.6744], ["H", "2a", 0.4001, 0.149, 0.8275], ["H", "2a", 0.4363, 0.2856, 0.7186], ["H", "2a", 0.4675, 0.8002, 0.924], ["H", "2a", 0.497, 0.8199, 0.4043], ["O", "2a", 0.1826, 0.964, 0.877], ["O", "2a", 0.4515, 0.6909, 0.992], ["O", "2a", 0.4649, 0.3722, 0.1112], ["N", "2a", 0.262, 0.5978, 0.1078], ["Cl", "2a", 0.0131, 0.4582, 0.6859], ["Cl", "2a", 0.0783, 0.4876, 0.4287], ["Cl", "2a", 0.1719, 0.4053, 0.9005], ["Cl", "2a", 0.1692, 0.7291, 0.5092], ["Cl", "2a", 0.3154, 0.968, 0.1647], ["Cl", "2a", 0.4554, 0.0528, 0.469]], "relaxed_in": "r²SCAN+rVV10", "starting_structure": "a measured one from the Crystallography Open Database"}, "ground_state": {"method": "r²SCAN+rVV10", "program": "our DFT code", "energy_above_hull_meV_per_atom": 224, "magnetic_order": "none"}, "notes_on_the_results": {"notes": ["The basins leave out 3% of the cell, where the density is under 0.001 electrons per bohr³.", "The remaining notes are on the crystal's structure and ground state.", "Its volume ends 6% smaller than in the measured structure from which it began. The calculation leaves out thermal and zero-point expansion."]}, "run_times": {"this_property": ["Our DFT code, r²SCAN+rVV10 single point with Bader charges (72 atoms, 48 k-points): 34 s on 16 vCPUs (AMD EPYC)."]}}